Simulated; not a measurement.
{"formula": "Al5O7(OH)", "space_group": "P6_3mc", "property": "refractive index and optical absorption", "method": {"name": "r²SCAN by independent particles, moved to HSE06's gap, without excitons, local fields, phonons or spin–orbit coupling", "program": "dft", "known_error": "In our tests on 54 crystals with direct gaps over 1.2 eV, it missed the refractive index measured below the gap by 3% on average, while Abbe numbers were about a quarter too high, and absorption near the edge was often only half the measured."}, "notes": ["The onsets share the error of HSE06's gap. In our tests on 19 crystals other than halides to which it gave over 6 eV, HSE06 missed the measured gap, mostly an edge of absorption, by 0.65 eV on average, and was usually too narrow.", "The remaining notes are on the crystal's structure and ground state.", "The gap in r²SCAN is typically 20 to 30% too narrow, by our tests."], "caution": "The crystal's structure or ground state is in some doubt; see the notes after the results.", "values": {"refractive_index_at_long_wavelengths": 1.69, "electronic_permittivity": 2.86, "refractive_index_at_589_nm": 1.7, "birefringence_at_long_wavelengths": 0.005, "birefringence_at_589_nm": 0.005, "abbe_number": 87, "onset_of_direct_absorption_at_1_per_μm_eV": 7.29, "onset_above_band_gap_eV": 0.34, "onset_of_direct_absorption_at_10_per_μm_eV": 8.3, "direct_absorption_at_589_nm_per_μm": 0, "efficiency_of_an_ideal_solar_cell_0.5_μm_thick_by_direct_absorption_percent": 0.0}, "structure": {"cell": {"a": 5.577, "c": 8.763}, "sites": [["Al", "2b", "1/3", "2/3", 0], ["Al", "2b", "1/3", "2/3", 0.3893], ["Al", "6c", 0.1657, 0.8343, 0.6823], ["O", "2a", 0, 0, 0.0632], ["O", "2b", "1/3", "2/3", 0.7932], ["O", "6c", 0.1659, 0.8341, 0.2852], ["O", "6c", 0.4856, 0.5144, 0.5469], ["H", "2a", 0, 0, 0.4516]], "relaxed_in": "r²SCAN", "starting_structure": "a calculated one from the Materials Project"}, "ground_state": {"method": "r²SCAN", "program": "dft", "energy_above_hull_meV_per_atom": 6, "magnetic_order": "none"}, "notes_on_the_results": {"notes": ["Every transition is moved up by 1.02 eV, which makes the least direct gap 6.95 eV, as in HSE06. That is also its band gap.", "The transition across r²SCAN's least direct gap, at Γ, is forbidden or nearly so: its Kane energy 2|p|²/m is under 0.01 eV. The first transition at that point whose mean Kane energy is 1 eV or more lies 0.31 eV higher.", "Direct absorption that is under 1 per μm, but can still matter in a thick piece, begins at the least direct gap of 6.95 eV.", "Some polarisation reaches 1 per μm at 7.28 eV, and at 7.38 eV all of them do, a spread of 0.11 eV. By axis, it is first reached at 7.28 eV across c and 7.38 eV along c.", "Up to 14 eV, the mean ε₂, smoothed by 0.1 eV, has a peak of 4.0 at 13.2 eV.", "The remaining notes are on the crystal's structure and ground state.", "Learned potentials relaxed some other structures of this formula and put them higher, and DFT didn't calculate them, so one may still be lower."]}, "run_times": {"this_property": ["HSE06 single point with band energies (28 atoms, 48 k-points, bands at 4 k-points): 23 s on 16 vCPUs (AMD EPYC).", "r²SCAN single point with independent-particle optics (28 atoms, 100 k-points, 130 bands, k·p interpolation between the k-points): 83 s on 4 vCPUs (Intel Xeon).", "r²SCAN single point with independent-particle optics (28 atoms, 100 k-points, 1 k-point for the optics, 47 empty bands): 28 s on 4 vCPUs (Intel Xeon).", "Together these used 14 vCPU-minutes."]}}